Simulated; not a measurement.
{"formula": "Au10In3", "space_group": "P6_3/m", "property": "orbital make-up of the electronic states", "method": {"name": "r²SCAN, with Löwdin's projections of the states", "program": "our DFT code", "known_error": "In our tests on 61 crystals, our DFT code and VASP agreed within 0.05 eV on a centre and 1 point on a share nine times in ten, but another choice of orbitals often changes a share by 10 to 60% of itself, and typically moves a centre by 0.1 eV, or by 0.3 for an early metal's d and 0.7 for a metal's p."}, "notes": ["Our DFT code projects the states on free atoms' orbitals, made orthogonal by Löwdin's method, and our own script averages over energy, so counts and shares are approximate.", "A shell's centre is the mean energy of the middle 80% of its filled states, over all its element's atoms, and its marks are the means around their 10% and 90% points. Its count includes its share of the bonds, so a formally empty shell has one too.", "Energies are from the Fermi level, and states are counted down to −12 eV, or −17 for In 5s and In 5p. A shell may have gaps between its marks, so its centre is a mean and needn't be a level. Weight in a distant band can pull a mark far out, and the centre too.", "Densities of states are of both spins, and are converged to about 5%, except beside narrow peaks and in dips. Those at the Fermi level are averaged over about 0.1 eV, so beside a steep edge they take in its tail.", "The rest of the states lies in shells that aren't named, such as most elements' outer s, or in no orbital, as between the atoms. Most metals' empty p shells aren't projected on, so their neighbours' counts and shares take in part of that weight.", "These states are calculated without spin–orbit coupling, which would split Au 5d and In 5p."], "structure": {"cell": {"a": 10.635, "c": 4.849}, "sites": [["Au", "2c", "1/3", "2/3", 0.25], ["Au", "6h", 0.0239, 0.4347, 0.25], ["Au", "6h", 0.1781, 0.0506, 0.25], ["Au", "6h", 0.4856, 0.2783, 0.25], ["In", "6h", 0.1038, 0.7411, 0.25]], "relaxed_in": "r²SCAN", "starting_structure": "a measured one from the Crystallography Open Database"}, "values": {"filled_shells": {"Au 5d": {"electrons_per_atom": 9.7, "centre_eV": -4.69, "lower_mark_eV": -6.4, "upper_mark_eV": -2.9}, "In 5s": {"electrons_per_atom": 1.3, "centre_eV": -6.27, "lower_mark_eV": -9.2, "upper_mark_eV": -0.9}, "In 5p": {"electrons_per_atom": 2.4, "centre_eV": -4.26, "lower_mark_eV": -7.7, "upper_mark_eV": -0.7}}, "states_at_the_fermi_level_per_eV_per_atom": 0.29, "mean_states_per_eV_per_atom_in_ranges_from_the_fermi_level": {"−1.5 to 0 eV": 0.3, "−0.3 to 0 eV": 0.29, "0 to 0.3 eV": 0.29, "0 to 1.5 eV": 0.28}, "shares_at_the_fermi_level_percent": {"In 5p": 30, "Au 5d": 24, "In 5s": 11, "the rest": 36}, "states_at_the_fermi_level_per_eV_per_atom_of_its_element": {"Au 5d": 0.091, "In 5s": 0.14, "In 5p": 0.38}}, "ground_state": {"method": "r²SCAN", "program": "our DFT code", "energy_above_hull_meV_per_atom": 0, "magnetic_order": "none"}, "notes_on_the_results": {"notes": ["Within 1.5 eV of the Fermi level the density of states, per eV and atom and averaged over about 0.1 eV, is highest (0.35) at the lower end of that range. Within 1.5 eV of the Fermi level it is lowest (0.25) at +1.10 eV."]}, "run_times": {"this_property": ["Our DFT code, r²SCAN single point with density of states (26 atoms, 128 k-points, 686-point k-mesh for the density of states): 66 s on 16 vCPUs (AMD EPYC)."]}}